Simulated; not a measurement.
{"formula": "Sr6Os2ON6", "space_group": "R-3", "property": "plasma frequency and Fermi velocity", "method": {"name": "r²SCAN", "program": "The DFT code and BoltzTraP2 26.3.1", "known_error": "In our tests on 28 metals, its plasma frequencies missed the measured ones by 13% in the median and were mostly too high, most of all in the magnets Fe and FeSn, at 1.7 and 2.6 times the measured."}, "notes": ["BoltzTraP2 interpolated the bands from 220 irreducible k-points. The sums over the Fermi surface are at 300 K, without spin–orbit coupling. The plasma frequency is Drude's, unscreened. All electrons are taken to have one mean free path λ, which isn't calculated. Correlations that make electrons heavier are left out.", "These are the figures of the magnetic order that is given, and can change much with that order.", "The remaining notes are on the crystal's structure and ground state.", "The magnetic orders were compared without spin–orbit coupling, which is strong on Os, and can change which is lowest.", "r²SCAN can give a metal moments that are too large, or that the real one lacks, and can choose the wrong order."], "caution": "The crystal's structure or ground state is in some doubt; see the notes after the results.", "structure": {"cell": {"a": 7.672, "c": 16.29}, "sites": [["Sr", "18f", 0.0185, 0.4314, 0.7475], ["Os", "6c", 0, 0, 0.2493], ["O", "3a", 0, 0, 0], ["N", "18f", 0.0118, 0.2438, 0.2482]], "relaxed_in": "r²SCAN", "starting_structure": "a calculated one, made by putting other elements into a structure from the Materials Project or the Crystallography Open Database and relaxing it with the learned potential PET-OMat"}, "values": {"plasma_frequency_eV": 0.52, "rms_fermi_velocity_1e5_m_per_s": 0.86, "resistivity_times_mean_free_path_1e-16_ohm_m2": 185, "lowest_plasma_frequency_eV": 0.23, "highest_plasma_frequency_eV": 0.61, "resistivity_times_mean_free_path_along_best_axis_1e-16_ohm_m2": 135, "resistivity_times_mean_free_path_along_worst_axis_1e-16_ohm_m2": 761}, "ground_state": {"method": "r²SCAN", "program": "dft", "energy_above_hull_meV_per_atom": 0, "magnetic_order": "antiferromagnetic", "kind_of_order_is_decided_in_this_method": false}, "notes_on_the_results": {"notes": ["The plasma frequency is 0.61 eV in the ab plane and 0.23 along c, with a root mean square of 0.52. On their own k-mesh, these sums have 0.25 states per eV and atom at the Fermi level.", "The resistivity times λ is 135 × 10⁻¹⁶ Ω m² in the ab plane and 761 along c, with a harmonic mean of 185.", "The remaining notes are on the crystal's structure and ground state.", "The magnetic order is undecided, since the lowest states are too close to rank with confidence.", "The ground state's Fermi level lies about 0.2 eV below a gap of about 0.4 eV, with 2 holes between them for every 30 atoms.", "Spin–orbit coupling takes the ground state's density of states at the Fermi level from 0.30 to 0.17 per eV per atom."]}, "run_times": {"this_property": ["r²SCAN single point with band energies, 5 runs (30 atoms, 196 k-points, spin-polarised): from 1.7 min (bands at 68 k-points) to 7.6 min (bands at 320 k-points) on 16 vCPUs (Intel Xeon), summing to 21 min.", "BoltzTraP2, band interpolation and Boltzmann transport, 3 runs (30 atoms, 10 bands): from 3 s (35 irreducible k-points) to 4 s (220 irreducible k-points) on 4 vCPUs (AMD EPYC), summing to 11 s.", "Together these used 5.6 vCPU-hours."]}}